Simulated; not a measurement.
{"formula": "Sr2FeCrO6", "space_group": "P1", "property": "orbital make-up of the electronic states", "method": {"name": "r²SCAN+U (U = 2.5 eV on Fe and 1 eV on Cr), with Löwdin's projections of the states", "program": "our DFT code", "known_error": "In our tests on eleven compounds of Cr to Ni, VASP's U, which acts on other orbitals than our DFT code's, gave the d states 1 to 9 points more of the valence edge, in one made the lowest empty state another band's, and moved the d states' centre up by up to 0.4 eV and the anion's p down by up to 0.6 in the five where those were compared, while another choice of orbitals often changes a share by 10 to 60% of itself."}, "notes": ["Our DFT code projects the states on free atoms' orbitals, made orthogonal by Löwdin's method, and our own script averages over energy, so counts and shares are approximate.", "A shell's centre is the mean energy of the middle 80% of its filled states, over all its element's atoms, and its marks are the means around their 10% and 90% points. Its count includes its share of the bonds, so a formally empty shell has one too.", "What a shell has below the lowest energy that is counted, as in the 2s bands of N, O and F, is left out, so its count can be short.", "Energies are from the valence-band top, and states are counted down to −12 eV. A shell may have gaps between its marks, so its centre is a mean and needn't be a level. Weight in a distant band can pull a mark far out, and the centre too.", "The U lowers the filled states of the shell that it acts on and raises the empty ones, so these figures depend on its size.", "The shares of the highest filled and the lowest empty state are means over any states that are degenerate with them. Those within 0.3 eV can differ, since a flatter band nearby can outweigh that state.", "The rest of the states lies in shells that aren't named, such as most elements' outer s, or in no orbital, as between the atoms. Most metals' empty p shells aren't projected on, so their neighbours' counts and shares take in part of that weight.", "The empty d shell of Sr is projected on for the shares, and not for the counts.", "The d shell of Sr is wide enough to take in part of the neighbours' states, so its weight in the filled states can be too high.", "The remaining notes are on the crystal's structure and ground state.", "In our tests on oxides, the gap in r²SCAN with a U missed measured ones by 0.5 eV on average, and was about as often too wide as too narrow.", "r²SCAN+U can choose the wrong magnetic order, or give one to a crystal that really has none.", "With a U, an order of the d orbitals can distort a crystal far more than it really does."], "caution": "The crystal's structure or ground state is in some doubt; see the notes after the results.", "structure": {"cell": {"a": 5.433, "b": 5.433, "c": 5.442, "alpha": 118.97, "beta": 118.97, "gamma": 91.7}, "sites": [["Sr", "1a", 0, 0, 0], ["Sr", "1a", 0.4989, 0.5003, 0.9994], ["Fe", "1a", 0.7516, 0.2527, 0.5066], ["Cr", "1a", 0.2552, 0.7546, 0.5091], ["O", "1a", 0.0084, 0.0005, 0.4976], ["O", "1a", 0.0123, 0.5223, 0.5046], ["O", "1a", 0.4595, 0.957, 0.4461], ["O", "1a", 0.4882, 0.501, 0.4922], ["O", "1a", 0.5014, 0.9999, 0.9755], ["O", "1a", 0.9798, 0.4833, 0.9935]], "relaxed_in": "r²SCAN+U (U = 2.5 eV on Fe and 1 eV on Cr)", "starting_structure": "a calculated one from the Alexandria database"}, "values": {"filled_shells": {"Fe 3d": {"electrons_per_atom": 5.7, "centre_eV": -5.75, "lower_mark_eV": -7.0, "upper_mark_eV": -1.7}, "Cr 3d": {"electrons_per_atom": 3.9, "centre_eV": -3.92, "lower_mark_eV": -5.6, "upper_mark_eV": -0.7}, "O 2p": {"electrons_per_atom": 5.1, "centre_eV": -2.67, "lower_mark_eV": -5.3, "upper_mark_eV": -0.7}}, "shares_within_0.3_eV_of_the_valence_band_top_percent": {"O 2p": 65, "Cr 3d": 27, "Fe 3d": 3, "Sr 4d": 3, "the rest": 3}, "shares_within_0.3_eV_of_the_conduction_band_bottom_percent": {"Cr 3d": 56, "O 2p": 34, "Fe 3d": 4, "Sr 4d": 3, "the rest": 4}, "shares_of_the_highest_filled_state_percent": {"O 2p": 56, "Cr 3d": 38, "Sr 4d": 3, "the rest": 3}, "shares_of_the_lowest_empty_state_percent": {"Cr 3d": 57, "O 2p": 30, "Fe 3d": 4, "Sr 4d": 4, "the rest": 5}}, "ground_state": {"method": "r²SCAN+U", "program": "our DFT code", "energy_above_hull_meV_per_atom": 70, "magnetic_order": "antiferromagnetic"}, "notes_on_the_results": {"notes": ["The remaining notes are on the crystal's structure and ground state.", "The crystal's structure is within 0.1 Å of space group Cm.", "The crystal's relaxation began in space group I4/mmm with 10 atoms in the primitive cell, and didn't keep that symmetry.", "The electrons with a U may settle in several states, and this is the lowest that a search found in this cell."]}, "run_times": {"this_property": ["Our DFT code, r²SCAN+U single point with density of states, 2 runs (20 atoms, 144 k-points, 1,008-point k-mesh for the density of states, spin-polarised): 4.0 to 5.8 min each on 16 vCPUs (AMD EPYC).", "Of these, the runs added for the analysis of the shells (methods run: r²SCAN+U) used 94 vCPU-minutes.", "Of these, the runs added for the analysis of the band edges (methods run: r²SCAN+U) used 65 vCPU-minutes.", "A calculation may also rest on runs that weren't added for it."]}}